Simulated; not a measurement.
{"property": "binding energies and charge levels of a defect pair", "host": "wurtzite GaN", "formula": "GaN", "space_group": "P6_3mc", "defect": "B on a site of Ga next to Zn on a site of Ga", "symbol": "B_Ga–Zn_Ga", "method": "The defects' values and the gaps are calculated by DFT, and not measured. The main ones are the hybrid HSE06's, with r²SCAN's beside them where those were obtained. The program is the DFT code, a plane-wave PAW code, at 420 eV, with one mean-value k-point in each supercell. In every functional the cell is held at r²SCAN's lattice, and the host's sites and the distances between them are r²SCAN's. At each charge r²SCAN relaxed many starts in the small cell (sites, bonds made or broken, spins and random moves), and the best of those in the main cell. HSE06 then relaxed the best few at the charges that might be stable, with further starts where a carrier might settle on one atom. Charged cells have Kumagai and Oba's correction (Phys. Rev. B 89, 195205), by our own code, with the static permittivity. Band edges are the perfect crystal's in the same functional, a hybrid's from a coarse mesh plus r²SCAN's change to a fine one, and they aren't shifted to the measured gap. As a check of the size, r²SCAN's lowest structures were relaxed again in the large cell. There is no spin–orbit coupling, dispersion term or vibrational energy. Each run's spin is collinear and fixed. Open shells with no net spin were tried only on dangling bonds in a covalent crystal, or where some moments had turned over by themselves. Holes on separate anions were mostly tried only with parallel spins, so their net spin is undecided.", "known_error": "Against 60 measured levels of pairs, most of them in Si and none a deep one in an oxide, this method's HSE06 missed by 0.09 eV on average and by at most 0.42, so close levels or spins may be in the wrong order, and 14 of the 60 came out metastable or at or beyond a band's edge. Against 18 measured binding energies HSE06 missed by 0.21 eV on average and by at most 0.74, nearly always binding too strongly. Other functionals' values weren't checked against measurements. Levels in wide-gap oxides and nitrides are probably less sure, since they move with the share of exact exchange. The large cell moved about 95% of r²SCAN's levels and bindings by 0.09 eV or less, though it tends to move a layered host's further. Searching 61 defects again, with three times the random moves, found a lower state in HSE06 for 5 of them, by 0.2 to 0.5 eV, and at 7 of 183 stable charges.", "definitions": "The two parts are nearest neighbours of their kinds of site, and an interstitial lies beside its partner or on an atom beside it. A binding energy is the separate parts' energy less the pair's, so it's positive where they attract. At a fixed charge the parts share it in the cheapest way that their counted states allow, which may leave a hole (h⁺) or an electron (e⁻) to the crystal. At a given Fermi level each has its own stable charge, and electrons come and go at that level. A neutral defect is the lowest of its neutral state and its charged ones with their carriers given to the crystal, at the band's edge or self-trapped. Each charge has the lowest sites, shape and spin that were found for it, so a level may join states on unlike sites. Levels are thermodynamic. Stable charges, structures and unlabelled values are HSE06's. A level at or just beyond an edge is of a localised state, and may lie inside the real gap, above all where HSE06's is too narrow. Another functional's values are for the same charges, from its own valence band, and may lie outside its own gap. They're left out where no such state was obtained in it, or its lowest isn't counted. A state isn't counted if a carrier has over 30% of its weight spread on the far half of the atoms, so shallow, hydrogen-like levels are missing, and such a donor or acceptor shows as charged across the gap. Nor is one in which the host breaks down at an extreme charge, by joining its anions with more holes than the parts bring or by further atoms leaving their sites, though most that have a milder charge's shape do count, as do most pairs with v_O at +2. Such states weren't searched in full. A state's energy is its cell's less the perfect cell's, with its electrons exchanged at the valence band's top and no reservoir for its atoms. Its nearest atoms are in Å from its middle. An atom's moment is the spin in its share of the cell, which can be a neighbour's dangling bond's. A small v is a vacancy.", "notes_with_values_in_HSE06_unless_they_name_another_method": ["Some of these results are doubtful; see the notes after them."], "band_gap_eV": {"HSE06": 3.2, "r2SCAN": 2.35}, "binding_energies": {"at_fixed_charge": [{"reaction": "B_Ga(0) + Zn_Ga(0) → B_Ga–Zn_Ga(0)", "binding_eV": {"HSE06": 0.32, "r2SCAN": 0.13, "r2SCAN_in_the_large_cell": 0.12}}, {"reaction": "B_Ga(0) + Zn_Ga(-1) → B_Ga–Zn_Ga(-1)", "binding_eV": {"HSE06": 0.11, "r2SCAN": 0.11, "r2SCAN_in_the_large_cell": 0.1}}], "by_fermi_level_in_HSE06": [{"fermi_level": "the valence band's top", "reaction": "B_Ga(+1) + Zn_Ga(0) + e⁻ → B_Ga–Zn_Ga(0)", "doubt": "Undecided, since in HSE06 it would move by +0.7 eV with the rearranged states that aren't counted.", "binding_eV": {"HSE06": 0.27}}, {"fermi_level": "mid-gap", "reaction": "B_Ga(0) + Zn_Ga(-1) → B_Ga–Zn_Ga(-1)", "binding_eV": {"HSE06": 0.11}}, {"fermi_level": "the conduction band's bottom", "reaction": "B_Ga(0) + Zn_Ga(-1) → B_Ga–Zn_Ga(-1)", "binding_eV": {"HSE06": 0.11}}], "between_neutral_defects_in_HSE06": {"binding_eV": {"HSE06": 0.32}, "with_their_carriers_in_the_crystal": []}, "further_apart_in_r2SCAN": {"charge": -1, "about": "Some pairings beyond nearest neighbours, on the nearest pair's kinds of site, each relaxed once at its spin, with no search. A negative energy means that it's bound more strongly.", "pairings": [{"sites_apart_Å": 4.5, "energy_above_the_nearest_pair_eV": {"r2SCAN": 0.1}}, {"sites_apart_Å": 4.5, "energy_above_the_nearest_pair_eV": {"r2SCAN": 0.12}}]}}, "stable_charges_in_HSE06": [0, -1], "charge_transition_levels": [{"transition": "(0/-1)", "above_valence_band_eV": {"HSE06": 0.54, "r2SCAN": 0.22, "r2SCAN_in_the_large_cell": 0.22}, "below_conduction_band_in_HSE06_eV": 2.65}], "parts_alone": {"B_Ga": {"stable_charges_in_HSE06": [1, 0], "charge_transition_levels": [{"transition": "(+1/0)", "above_valence_band_eV": {"HSE06": 0.04, "r2SCAN": -0.42, "r2SCAN_in_the_large_cell": -0.44}, "below_conduction_band_in_HSE06_eV": 3.15}]}, "Zn_Ga": {"stable_charges_in_HSE06": [0, -1], "charge_transition_levels": [{"transition": "(0/-1)", "above_valence_band_eV": {"HSE06": 0.34, "r2SCAN": 0.2, "r2SCAN_in_the_large_cell": 0.19}, "below_conduction_band_in_HSE06_eV": 2.86}]}}, "states": [{"method": "HSE06", "charge": 1, "stable_for_fermi_levels_eV": null, "net_spin_μB": 2, "structure": "One B lies 0.54 Å from a 4-fold site of Ga, with 3 N at 1.49 to 1.54 Å. One Zn lies on a 4-fold site of Ga, with 4 N at 1.97 to 2.19 Å. Those two atoms are 3.16 Å apart. Its largest moments, in μB, are 0.83 on N and 0.57 on N.", "energy_eV": {"HSE06": 4095.33}, "of_which_Kumagai_Oba_correction_eV": 0.051}, {"method": "HSE06", "charge": 0, "stable_for_fermi_levels_eV": [0.0, 0.54], "net_spin_μB": 1, "structure": "One B lies 0.54 Å from a 4-fold site of Ga, with 3 N at 1.49 to 1.55 Å. One Zn lies on a 4-fold site of Ga, with 4 N at 2.01 to 2.14 Å. Those two atoms are 3.18 Å apart. Its largest moments, in μB, are 0.83 on N.", "energy_eV": {"HSE06": 4095.303}, "of_which_Kumagai_Oba_correction_eV": 0, "nearest_atoms": ["B -1.01 -1.22 0.07", "Zn 1.01 1.22 -0.07", "N -0.70 0.06 -0.61", "N -1.97 -2.22 -0.60", "N -0.66 -1.41 1.56", "N 1.03 1.30 1.94", "N 2.69 0.35 -0.76", "N 1.03 3.15 -0.75", "N 1.28 -2.52 -0.83"], "next_state_found": {"method": "HSE06", "higher_by_eV": {"HSE06": 0.19}, "net_spin_μB": 1, "structure": "One B lies on a 4-fold site of Ga, with 4 N at 1.61 to 1.69 Å. One Zn lies on a 4-fold site of Ga, with 4 N at 1.97 to 2.22 Å. Those two atoms are 3.11 Å apart. Its largest moments, in μB, are 0.59 on N."}}, {"method": "HSE06", "charge": -1, "stable_for_fermi_levels_eV": [0.54, 3.2], "net_spin_μB": 0, "structure": "One B lies on a 4-fold site of Ga, with 4 N at 1.60 to 1.70 Å. One Zn lies on a 4-fold site of Ga, with 4 N at 2.02 to 2.08 Å. Those two atoms are 3.11 Å apart.", "energy_eV": {"HSE06": 4095.846}, "of_which_Kumagai_Oba_correction_eV": 0.263, "nearest_atoms": ["B -0.79 -1.34 -0.01", "Zn 0.79 1.34 0.01", "N -0.83 0.16 -0.56", "N -2.14 -2.17 -0.54", "N 0.59 -2.14 -0.55", "N -0.77 -1.35 1.69", "N 2.48 0.46 -0.66", "N 0.83 1.41 2.04", "N 0.81 3.28 -0.65"]}], "search": {"charges_tried": [-3, -2, -1, 0, 1, 2, 3], "r2SCAN_relaxations_in_the_small_cell": 373, "r2SCAN_relaxations_in_the_main_cell": 24, "HSE06_relaxations": 14}, "host_crystal": {"lattice": "relaxed in r²SCAN", "primitive_cell_Å": ["3.1830 0.0000 0.0000", "-1.5915 2.7566 0.0000", "0.0000 0.0000 5.1833"], "atoms_Å": ["Ga 0.0000 1.8377 0.0001", "Ga 1.5915 0.9189 2.5917", "N 0.0000 1.8377 1.9530", "N 1.5915 0.9189 4.5447"], "static_permittivity_in_r2SCAN_xx_yy_zz": [9.6, 9.6, 10.6], "supercells": {"small": {"atoms": 72, "nearest_image_Å": 9.9}, "main": {"atoms": 156, "nearest_image_Å": 12.6, "matrix": [[3, -1, 1], [-2, -3, 2], [1, -2, -2]], "k_point": [0.23, 0.27, 0.25]}, "large": {"atoms": 312, "nearest_image_Å": 16.4}}}, "notes_on_the_results": {"notes_with_values_in_HSE06_unless_they_name_another_method": ["B_Ga–Zn_Ga(+2) has a state in which atoms of the host have joined or left their sites to take the further holes, which isn't counted. It would lie under the less positive charges for a Fermi level below 0.35 eV."]}, "run_times": ["search of many r²SCAN relaxations, four at a time, in the small cell, 10 runs (72 atoms): 466 to 1,424 s each on 16 vCPUs (AMD EPYC).", "r²SCAN relaxation, in the main cell, 29 runs: 49 to 239 s each on 8 vCPUs (AMD EPYC).", "HSE06 band edges, in the primitive cell (4 atoms): 11 s on 32 vCPUs (AMD EPYC).", "r²SCAN band edges, in the primitive cell, 2 runs (4 atoms): 6 to 9 s each on 32 vCPUs (AMD EPYC).", "HSE06 relaxation, in the main cell, 15 runs: 6 to 26 s each on one H100.", "r²SCAN relaxation, in the large cell: 58 s on 32 vCPUs (AMD EPYC).", "r²SCAN relaxation, in the large cell, 3 runs: 6 to 10 s each on one H100."]}